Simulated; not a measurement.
{"formula": "CuGa3P2Se2", "space_group": "P-4m2", "property": "spin–orbit splittings at the band edges", "method": {"name": "r²SCAN with spin–orbit coupling", "program": "dft", "known_error": "In our tests on 11 semiconductors with no atom heavier than tellurium, r²SCAN's split-off energies were typically 5% under the measured ones (in Carrier and Wei, arXiv:cond-mat/0403409), while its gaps are usually too narrow, and its spin splittings have had only one test against measurement (Sakano et al., arXiv:1205.3005)."}, "notes": ["The bands, and so the gap, were made self-consistent with spin–orbit coupling, with no atom moved.", "The remaining notes are on the crystal's structure and ground state.", "r²SCAN puts Cu's and Ag's filled d levels too high, so such a compound's gap is typically 0.6 to 1.1 eV too narrow, and can close."], "caution": "Some of these results are doubtful; see the notes after them.", "values": {"r²SCAN_gap_without_the_coupling_eV": 0.85, "r²SCAN_gap_with_the_coupling_eV": 0.83, "valence_top_at": "Γ", "conduction_bottom_at": "Γ", "valence_spin_splitting_meV": 0, "valence_spin_splitting_coefficient_α_eV_Å": "under 0.05", "conduction_spin_splitting_meV": 0, "conduction_spin_splitting_coefficient_α_eV_Å": 0.07}, "structure": {"cell": {"a": 3.884, "c": 11.142}, "sites": [["Cu", "1a", 0, 0, 0], ["Ga", "1d", 0, 0, 0.5], ["Ga", "2f", 0.5, 0.5, 0.2578], ["P", "2g", 0, 0.5, 0.3783], ["Se", "2g", 0, 0.5, 0.8745]], "relaxed_in": "r²SCAN", "starting_structure": "a calculated one, made by putting other elements into a structure from the Materials Project or the Crystallography Open Database and relaxing it with the learned potential PET-OMat"}, "ground_state": {"method": "r²SCAN", "program": "dft", "energy_above_hull_meV_per_atom": 8, "magnetic_order": "none"}, "notes_on_the_results": {"notes": ["r²SCAN's gap with the coupling, 0.83 eV, is well under HSE06's with spin–orbit coupling, 1.55, which can make the spin splittings many times too large.", "Without the coupling, neither edge is a threefold level that lies clear of the other bands, so no split-off energy is given.", "Spins at the valence edge: the band's two branches lie within 1 meV of each other. Near Γ they have no splitting that is linear in k, or one with a coefficient under 0.05 eV Å.", "Spins at the conduction edge: the band's two branches lie within 1 meV of each other. Near Γ they part by 2αk, with a linear coefficient α of 0.07 eV Å across [0 0 1] and next to nothing along it. The spins turn the opposite way to k as k goes round the point, in Dresselhaus's pattern. Their component along any one axis makes up at most 50% of their squared length, with each direction of k weighted by its splitting squared."]}, "run_times": {"this_property": ["r²SCAN+SOC single point with band energies (8 atoms, 100 k-points, with a search for the band edges): 64 s on 16 vCPUs (AMD EPYC)."]}}